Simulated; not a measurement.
{"formula": "Fe4CoB2P", "space_group": "I4/mcm", "property": "plasma frequency and Fermi velocity", "method": {"name": "r²SCAN", "program": "The DFT code and BoltzTraP2 26.3.1", "known_error": "In our tests on 28 metals, its plasma frequencies missed the measured ones by 13% in the median and were mostly too high, most of all in the magnets Fe and FeSn, at 1.7 and 2.6 times the measured."}, "notes": ["BoltzTraP2 interpolated the bands from 851 irreducible k-points. The sums over the Fermi surface are at 300 K, without spin–orbit coupling. The plasma frequency is Drude's, unscreened. All electrons are taken to have one mean free path λ, which isn't calculated. Correlations that make electrons heavier are left out.", "These are the figures of the magnetic order that is given, and can change much with that order.", "The remaining notes are on the crystal's structure and ground state.", "r²SCAN puts the magnetic metals Cr, Fe and Co too low in energy beside many of their compounds, so one that has been made can seem unstable, most of all where that element is among its competing phases.", "r²SCAN can give a metal moments that are too large, or that the real one lacks, and can choose the wrong order."], "structure": {"cell": {"a": 5.398, "c": 10.393}, "sites": [["Fe", "16l", 0.1682, 0.6682, 0.14], ["Co", "4c", 0, 0, 0], ["B", "8h", 0.3795, 0.8795, 0], ["P", "4a", 0, 0, 0.25]], "relaxed_in": "r²SCAN", "starting_structure": "a calculated one from the Materials Project"}, "values": {"plasma_frequency_eV": 3.59, "rms_fermi_velocity_1e5_m_per_s": 2.42, "resistivity_times_mean_free_path_1e-16_ohm_m2": 12.5, "lowest_plasma_frequency_eV": 3.29, "highest_plasma_frequency_eV": 3.72, "resistivity_times_mean_free_path_along_best_axis_1e-16_ohm_m2": 11.9, "resistivity_times_mean_free_path_along_worst_axis_1e-16_ohm_m2": 13.8, "spin_polarisation_of_current_percent": 52}, "ground_state": {"method": "r²SCAN", "program": "dft", "energy_above_hull_meV_per_atom": 59, "magnetic_order": "ferromagnetic"}, "notes_on_the_results": {"notes": ["The plasma frequency is 3.72 eV in the ab plane and 3.29 along c, with a root mean square of 3.59.", "The resistivity times λ is 11.9 × 10⁻¹⁶ Ω m² in the ab plane and 13.8 along c, with a harmonic mean of 12.5.", "The mean plasma frequency is 3.13 eV for the majority spin and 1.75 eV for the minority spin, which add in squares. In these sums the two spins have 0.18 and 0.61 states per eV and atom, with root-mean-square velocities of 4.38 and 1.35 × 10⁵ m/s. With one relaxation time, the current's spin polarisation is 52%, in favour of the majority spin."]}, "run_times": {"this_property": ["r²SCAN single point with band energies, 9 runs (16 atoms, 600 k-points, spin-polarised): from 17 s (bands at 66 k-points) to 42 s (bands at 320 k-points) on 16 vCPUs (AMD EPYC), summing to 4.8 min.", "BoltzTraP2, band interpolation and Boltzmann transport, 4 runs (16 atoms, 19 bands): from 9 s (66 irreducible k-points) to 14 s (851 irreducible k-points) on 4 vCPUs (AMD EPYC), summing to 43 s.", "Together these used 80 vCPU-minutes."]}}